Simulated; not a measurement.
{"material": "P6/mmm ThIr₅(0001) on P6/mmm TaB₂(0001)", "family": "joints between two conductors", "design": {"substrate": "TaB2", "film": "ThIr5", "fit": 1}, "method": "One abrupt interface between two stoichiometric slabs in vacuum, at 0 K, with the film strained to the substrate. Indices are on the axes of each space group's standard setting. Each crystal was relaxed beforehand in r²SCAN+rVV10 in VASP. The learned potential PET-MAD ranked its faces and endings, and with D3 chose the arrangement, and but for magnetic metals and some other magnets set the film's thinning and inner displacements and each slab's far face, which DFT holds as they are. r²SCAN+rVV10 in our DFT code (PAW, 480 eV, dipole correction) relaxed up to 6 Å on each side of the interface, and the same atoms of each slab alone, for up to three pairs of endings. The values are those of the pair with the highest work of separation less the cost of its two cuts, which is the potential's less what the bare slabs gain in DFT.", "check_against_measurements": {"summary": "The works were compared with published values for 30 pairs. The 6 pairs of solid elements, whose values rest on estimated surface energies, were 0.27 J/m² off (root mean square), but the 24 of a metal on a carbide, nitride or boride, mostly measured as liquid drops and then raised by 28% (the median by which the solid metals' calculated surface energies exceed their liquids' measured surface tensions), were 1.3 J/m² too high on average, and their differences hardly beat predicting none (1.15 against 1.26 J/m²). The work functions of 41 faces, nearly all of elements, were 0.31 eV off, and 0.11 eV too low on average. Works between other compounds, and the distance, are unchecked. About a fifth of the library was added after this comparison: most of its magnets, ordered alloys and semimetals, every crystal of over 24 atoms, and those with Pr, Nd or a noble gas.", "properties": {"work of separation": {"bar": "missed, with an error in a change of 1.18 J/m², against a bar of 0.45 and 1.44 for predicting no change", "least_change_taken_as_resolved": "1.45 J/m²"}, "contact potential": {"bar": "missed, with an error in a change of 0.41 eV, against a bar of 0.30 and 0.82 for predicting no change", "least_change_taken_as_resolved": "0.45 eV"}}}, "warnings": ["Nothing tests how far the two crystals would react in time, or whether this interface could be grown. Other faces, endings or oxygen contents can give very different values."], "caution": "Some of these results are doubtful; see the notes after them.", "substrate": {"formula": "TaB2", "space_group": "P6/mmm", "lattice_lengths_A": [3.082, 3.082, 3.31], "face": "(0001)", "cells_in_the_ending": 1, "outer_planes_before_relaxing": "Ta, B₂ at 1.7 Å", "on_the_relaxed_bare_face": "each element's outermost atom lies at a depth of 0.0 Å for Ta and 1.5 Å for B", "bare_work_function_eV": 4.91}, "film": {"formula": "ThIr5", "space_group": "P6/mmm", "lattice_lengths_A": [5.281, 5.281, 4.333], "face": "(0001)", "cells_in_the_ending": 1, "outer_planes_before_relaxing": "Ir₃, ThIr₂ at 2.2 Å", "on_the_relaxed_bare_face": "each element's outermost atom lies at a depth of 0.0 Å for Ir and 1.8 Å for Th", "note": "The lattice lengths are the unstrained crystal's, and the bare levels the strained film's.", "bare_work_function_eV": 5.42}, "fit": "1 cell of ThIr₅(0001) on 3 of TaB₂(0001), with [2-1-10] along [1-100], in 24.7 Å² and 54 atoms; the film is strained by +1.1% and +1.1% in the plane and −0.5% along its normal", "values": {"work_of_separation_J_per_m2": 6.49, "shortest_distance_across_A": 2.62, "contact_potential_eV": 0.51}, "standard_errors": {}, "definitions": {"work_of_separation_J_per_m2": "The energy to part the interface into two relaxed slabs, with the film still strained.", "shortest_distance_across_A": "The shortest distance between an atom of the substrate and one of the film.", "contact_potential_eV": "The film's work function less the substrate's, on the bare faces that join."}, "search": ["the learned potential PET-MAD, with D3's dispersion, relaxed 32 placings of 4 pairs of endings, and has a work of separation of 6.72 J/m² for this one", "TaB₂ ends, before relaxing and in one cell of its face, in Ta, B₂ at 1.7 Å", "ThIr₅ ends, before relaxing and in one cell of its face, in Ir₃, ThIr₂ at 2.2 Å"], "other_endings": ["in the same DFT with ThIr₅ ending in ThIr₂, Ir₃ at 2.2 Å, which ranks 0.47 J/m² behind: contact potential −0.24 eV and work of separation 6.01 J/m², with a bare work function of 4.67 eV for ThIr₅ and Ir–Ta nearest across (its joined cell's furthest atom, of Th, moved 0.65 Å; less sure, for a slab that may have changed form)", "in the same DFT with TaB₂ ending in B₂, Ta at 1.7 Å and ThIr₅ ending in ThIr₂, Ir₃ at 2.2 Å, which ranks 1.43 J/m² behind: contact potential −1.65 eV and work of separation 5.13 J/m², with a bare work function of 6.32 eV for TaB₂, a bare work function of 4.67 eV for ThIr₅ and Ir–B nearest across (its joined cell's furthest atom, of Th, moved 0.72 Å; less sure, for a slab that may have changed form)"], "bonding": "shortest distance across 2.62 Å (Ir–Ta, the film's atom first); contacts within 1.17 times their covalent radii and 0.7 Å of both atoms' shortest: Ir–Ta 36.5 per nm² at 2.62–3.15 Å", "structure": {"cell_A": [[0.0, 5.338, 0.0], [-4.623, -2.669, 0.0], [0.0, 0.0, 38.4]], "symbols": "B B Ta B B Ta B B Ta B B Ta B B Ta B B Ta B B Ta B B Ta B B Ta B B Ta B B Ta B B Ta Th Ir Ir Ir Ir Ir Th Ir Ir Ir Ir Ir Th Ir Ir Ir Ir Ir", "substrate_atoms": 36, "positions_from_the_learned_potential_A": [[-3.08, 1.78, 7.04], [-1.54, 0.89, 7.04], [-3.08, -0.0, 8.67], [-3.08, 1.78, 10.3], [-1.54, 0.89, 10.3], [-3.08, -0.0, 11.94], [-3.08, 1.78, 13.6], [-1.54, 0.89, 13.6], [-3.08, -0.0, 15.26], [-3.07, 1.79, 16.88], [-1.54, 0.9, 16.9], [-3.09, -0.0, 18.4], [-4.62, -0.89, 7.04], [-3.08, 3.56, 7.04], [-4.62, 2.67, 8.67], [-0.0, 1.78, 10.3], [-3.08, -1.78, 10.3], [0.0, 0.0, 11.94], [0.0, 1.78, 13.6], [-3.08, -1.78, 13.6], [-4.62, 2.67, 15.26], [-0.01, 1.79, 16.88], [-3.07, 3.55, 16.89], [-4.62, -2.66, 18.4], [-1.54, 4.45, 7.04], [-4.62, 0.89, 7.04], [-1.54, 2.67, 8.67], [-1.54, 4.45, 10.3], [-0.0, 3.56, 10.3], [-1.54, 2.67, 11.94], [-1.54, 4.45, 13.6], [0.0, 3.56, 13.6], [-1.54, 2.67, 15.24], [-1.54, 4.43, 16.88], [-0.01, 3.55, 16.9], [-1.55, 2.67, 18.61], [-1.51, 2.65, 30.94], [-0.13, 4.99, 31.36], [-2.84, 0.29, 31.36], [-1.49, -0.18, 29.1], [-3.93, -1.27, 29.26], [-3.65, 1.42, 29.11], [-1.52, 2.64, 26.74], [-4.54, -2.59, 27.05], [-3.11, -0.08, 27.05], [-1.52, -0.19, 24.92], [-4.0, -1.25, 24.76], [-3.67, 1.42, 24.91], [-1.52, 2.65, 22.72], [-0.02, 5.22, 22.71], [-2.97, 0.07, 22.71], [-1.5, -0.4, 20.54], [-4.1, -1.19, 20.6], [-3.48, 1.5, 20.54]], "relaxed_positions_A": [[-3.08, 1.78, 7.04], [-1.54, 0.89, 7.04], [-3.08, -0.0, 8.67], [-3.08, 1.78, 10.3], [-1.54, 0.89, 10.3], [-3.08, 0.0, 11.94], [-3.08, 1.78, 13.6], [-1.54, 0.89, 13.6], [-3.08, -0.0, 15.25], [-3.07, 1.79, 16.91], [-1.54, 0.9, 16.91], [-3.09, -0.01, 18.43], [-4.62, -0.89, 7.04], [-3.08, 3.56, 7.04], [-4.62, 2.67, 8.67], [-0.0, 1.78, 10.3], [-3.08, -1.78, 10.3], [0.0, 0.0, 11.94], [0.0, 1.78, 13.6], [-3.08, -1.78, 13.6], [-4.62, 2.67, 15.25], [-0.02, 1.79, 16.91], [-3.07, 3.55, 16.91], [-4.62, -2.66, 18.43], [-1.54, 4.45, 7.04], [-4.62, 0.89, 7.04], [-1.54, 2.67, 8.67], [-1.54, 4.45, 10.3], [-0.0, 3.56, 10.3], [-1.54, 2.67, 11.94], [-1.54, 4.45, 13.6], [0.0, 3.56, 13.6], [-1.54, 2.67, 15.23], [-1.54, 4.43, 16.91], [-0.01, 3.55, 16.91], [-1.55, 2.67, 18.66], [-1.49, 2.64, 30.97], [-0.11, 4.98, 31.39], [-2.82, 0.27, 31.4], [-1.47, -0.19, 29.13], [-3.91, -1.29, 29.29], [-3.64, 1.41, 29.14], [-1.5, 2.63, 26.77], [-4.53, -2.61, 27.09], [-3.09, -0.09, 27.09], [-1.5, -0.13, 24.95], [-3.9, -1.3, 24.77], [-3.72, 1.37, 24.93], [-1.5, 2.65, 22.71], [-0.04, 5.17, 22.75], [-2.92, 0.1, 22.75], [-1.48, -0.4, 20.54], [-4.05, -1.22, 20.64], [-3.49, 1.48, 20.55]], "largest_force_eV_per_A": 0.069}, "notes_on_the_results": {"warnings": ["In the joined cell, through much of the slab of ThIr₅, some distances between neighbours have changed by about 0.3 Å beyond any strain, so it may no longer have the structure that is named."]}, "run_times": ["structure search with the learned potential PET-MAD and D3 (54 atoms): 142 s on 16 vCPUs (AMD EPYC).", "r²SCAN+rVV10 relaxation of a slab in our DFT code, 7 runs (18 to 54 atoms): 26 to 214 s each on 16 vCPUs (AMD EPYC, Intel Xeon).", "r²SCAN+rVV10 single point of a slab in our DFT code, 7 runs (18 to 54 atoms): 20 to 115 s each on 16 vCPUs (AMD EPYC, Intel Xeon)."]}